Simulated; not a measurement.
{"formula": "ZnS", "space_group": "F-43m", "property": "the electronic and static permittivities, Born charges and optical vibrations at Γ", "method": {"name": "the dielectric response, starting from the crystal as relaxed in B3LYP", "program": "our DFT code", "run_in": "B3LYP", "by_quantity": ["birefringence: B3LYP, of the electrons alone, at long wavelengths; in size", "refractive index: B3LYP, of the electrons alone, at long wavelengths"], "in_general": "Perturbation theory gives the electronic permittivity and, except in most magnets, the Born charges. Where it can't take the ground state's functional, another stands in. Harmonic vibrations give the ions' part. Against measurements, r²SCAN's electronic permittivity was typically 5% off (HSE06's 2%), at worst 31% high or 66% low, and the top frequency 3%. Across 120 crystals, r²SCAN's static permittivity was typically 4% off below 20, and 21% above. Our DFT code gives the electrons' response and force constants. A repeat uses VASP. Our own scripts take slopes where runs give only forces or Berry phases, impose symmetry and sum rules, find the modes, and apply Gonze and Lee's formulas."}, "caution": "Some of these results are doubtful; see the notes after them.", "values": {"electronic_permittivity": 5.21, "static_permittivity": 8.9, "refractive_index": 2.281, "birefringence": 0, "lowest_optical_vibration_at_Γ_in_cm⁻¹": 255, "highest_vibration_at_Γ_without_the_longitudinal_shift_in_cm⁻¹": 255, "highest_vibration_at_Γ_with_the_longitudinal_shift_in_cm⁻¹": 334}, "structure": {"cell": {"a": 5.496}, "sites": [["Zn", "4a", 0, 0, 0], ["S", "4c", 0.25, 0.25, 0.25]], "relaxed_in": "B3LYP", "starting_structure": "a measured one from the Crystallography Open Database"}, "notes_on_the_results": {"notes": ["Our DFT code calculated the response to a field and the vibrations at Γ by perturbation theory in B3LYP, for the relaxed crystal. The field's k-mesh was a little too coarse. So the response is corrected by two thirds of the change that r²SCAN shows from that mesh to a converged one, since HSE06's electronic permittivity changed by about that share in our tests. Uncorrected, its mean is 5.17.", "Electronic permittivity ε∞, with the ions held: 5.21. Well below the gap and above the vibrations, the mean gives a refractive index of 2.281.", "Born charges in e, as means over directions: Zn +2.09, S −2.09.", "Static permittivity, with the ions free and the cell held: 8.92. The ions' part comes from the vibration at 255 cm⁻¹, whose kinetic energy is 67% S and 33% Zn.", "Optical vibrations at Γ, without the longitudinal shift, in cm⁻¹: 255* (×3). Those marked * are infrared-active. With the field that a long polar wave brings, the highest frequency in any direction is 334 cm⁻¹."], "on_the_method": {"caveats": ["Our DFT code calculated the response to a field and the vibrations at Γ by perturbation theory in B3LYP, for the relaxed crystal. The field's k-mesh was a little too coarse. So the response is corrected by two thirds of the change that r²SCAN shows from that mesh to a converged one, since HSE06's electronic permittivity changed by about that share in our tests."]}}, "run_times": {"this_calculation": ["Our DFT code, B3LYP DFPT Γ-point phonons with their ground state (2 atoms, 7×7×7 k-mesh): 75 s on 16 vCPUs (Intel Xeon).", "Our DFT code, B3LYP single point (2 atoms, 5×5×5 k-mesh): 9 s on 16 vCPUs (Intel Xeon).", "Our DFT code, B3LYP DFPT permittivity and Born charges with their ground state, 2 runs (2 atoms): 17 s (5×5×5 k-mesh) and 28 s (7×7×7 k-mesh) on 16 vCPUs (Intel Xeon).", "Our DFT code, r²SCAN DFPT permittivity and Born charges with their ground state, 2 runs (2 atoms, 7×7×7 k-mesh): 18 s and 58 s (8×8×8 k-mesh for the field's response in a reduced basis) on 4 vCPUs (Intel Xeon).", "Together these used 39 vCPU-minutes."]}}